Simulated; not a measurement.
{"formula": "Li3AuI4", "space_group": "Pmn2_1", "property": "Mössbauer parameters", "of": {"nucleus": "197Au"}, "method": {"name": "r²SCAN+rVV10", "program": "dft", "known_error": "Those of linear gold(I) were 11 to 38% too small, and those of square-planar gold(III) up to 1.9 mm/s off, most of all where the measured one is near zero."}, "notes": ["Spin–orbit coupling is left out, which can move the gradients at and beside Au and I. In our tests it moved some heavy elements' by next to nothing, and Bi's in Bi₂Se₃ by over half.", "The line was fitted to shifts from −1.47 to +2.45 mm/s, so one outside that range may be further off.", "The remaining notes are on the crystal's structure and ground state.", "In our tests on compounds of Rh, Ir, Pd, Pt or Au with oxygen or a halogen, the gap in r²SCAN+rVV10 was typically 30 to 50% narrower than HSE06's, which may itself be too wide.", "With spin–orbit coupling a gap in r²SCAN+rVV10 is usually too narrow, so it needn't be nearer the real one than the gap without."], "structure": {"cell": {"a": 8.963, "b": 7.758, "c": 7.379}, "sites": [["Li", "2a", 0, 0.1693, 0], ["Li", "4b", 0.2467, 0.3338, 0.4996], ["Au", "2a", 0, 0.8307, 0.5162], ["I", "2a", 0, 0.1678, 0.3711], ["I", "2a", 0, 0.8333, 0.8881], ["I", "4b", 0.2475, 0.3354, 0.8712]], "relaxed_in": "r²SCAN+rVV10", "starting_structure": "a calculated one from the Alexandria database"}, "values": {"sites": {"Au": {"isomer_shift_mm_per_s": null, "quadrupole_splitting_mm_per_s": -0.51, "Vzz_1e21_V_per_m2": -4.76, "asymmetry": 0.2, "Vzz_axis": "along c (towards a neighbouring I)"}}}, "ground_state": {"method": "r²SCAN+rVV10", "program": "dft", "energy_above_hull_meV_per_atom": 66, "magnetic_order": "none"}, "notes_on_the_results": {"notes": ["The parameters are for atoms at rest. Velocities are for the γ ray of 77.3 keV. The splitting has the sign of eQVzz, for the ground level's tabulated quadrupole moment Q of +547 mb (Stone, IAEA, INDC(NDS)-0833, 2021).", "At Au the isomer shift comes out as −3.82 mm/s.", "By Löwdin's projections in the DFT code, Au's d orbitals hold 9.92 electrons, and dxy + dx²−y² − (dxz + dyz)/2 − dz² is +0.01, with z along the axis of Vzz. These counts move charge from anions to cations, so they compare only between sites with like neighbours, and to about 0.03 electron. A positive imbalance makes Vzz more positive, but uneven p orbitals, which aren't counted, often outweigh it.", "The isomer shift is against a source in Pt, from the density at the nucleus by a straight line that is fitted to the measured shifts of 12 sites. It misses those by nearly a fifth of their range, so the shift isn't given as a value."]}, "run_times": {"this_property": ["r²SCAN+rVV10 single point with electric field gradients (16 atoms, 96 k-points): 81 s on 4 vCPUs (Intel Xeon).", "r²SCAN+rVV10 single point (16 atoms, 96 k-points): 48 s on 16 vCPUs (Intel Xeon).", "Together these used 18 vCPU-minutes."]}}